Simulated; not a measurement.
{"formula": "SrRh(PO4)2", "space_group": "C2/m", "property": "relaxed structure and formation energy", "method": {"name": "r²SCAN", "program": "dft", "known_error": "On oxides and halides in our tests, it missed measured formation enthalpies by 0.07 eV per atom and volumes by 1% on average. Its competing phases and elements may have used any of our builds. Put on one zero, their energies agreed within 0.13 meV per atom in nine of ten, but about one magnetic run in fifty ended in another state."}, "notes": ["A learned potential took the relaxation's first steps, and DFT finished it. No distortion of lower symmetry was looked for, except any that an order of spins or orbitals brings, so the crystal may be unstable against one.", "The hull is built from a list of measured and predicted phases of these elements, in the same method. Most of those were relaxed by a learned potential and then loosely by DFT, which in a few left the potential's cell as it was.", "In our tests the cohesive energies of 22 transition metals missed by 0.4 eV per atom on average, and a compound carries its elements' errors in proportion.", "A label such as O1 counts that element's sites, in the structure's order.", "The formation energy is relative to fcc Sr (ferromagnetic in r²SCAN, unlike the real metal; the moments lower that metal by about 8 meV per Sr atom), fcc Rh, black P (measured enthalpies usually start from red P or else from white P, which lies higher) and O₂ molecules.", "Our list of phases has no other structure of this formula, so none was compared.", "Its gap is called direct or indirect in the zone of the magnetic cell, which is twice as large as the crystal's primitive cell and folds its bands.", "The calculation leaves out spin–orbit coupling, which is strong on Rh, and can change or remove the moments, and with them the order and any gap.", "r²SCAN can choose the wrong magnetic order, or give one to a crystal that really has none."], "caution": "Some of these results are doubtful; see the notes after them.", "structure": {"cell": {"a": 7.87, "b": 5.214, "c": 7.436, "beta": 94.79}, "sites": [["Sr", "2a", 0, 0, 0], ["Rh", "2c", 0, 0, 0.5], ["P", "4i", 0.3722, 0, 0.712], ["O", "4i", 0.2444, 0, 0.5418], ["O", "4i", 0.3039, 0, 0.8953], ["O", "8j", 0.0162, 0.2555, 0.3007]], "relaxed_in": "r²SCAN", "before_relaxation": {"source": "a calculated one from the Alexandria database", "space_group": "C2/m", "cell": {"a": 8.112, "b": 5.257, "c": 7.493, "beta": 93.39}, "sites": [["Sr", "2a", 0, 0, 0], ["Rh", "2c", 0, 0, 0.5], ["P", "4i", 0.3649, 0, 0.7102], ["O", "4i", 0.2424, 0, 0.5437], ["O", "4i", 0.2977, 0, 0.8952], ["O", "8j", 0.0229, 0.2565, 0.3013]]}}, "values": {"formation_energy_eV_per_atom": -2.262, "energy_above_hull_meV_per_atom": 28, "cohesive_energy_eV_per_atom": 5.32, "band_gap_eV": 0.2, "gap_is_direct": true, "least_direct_gap_eV": 0.2, "density_g_per_cm3": 4.16, "volume_Å3_per_atom": 12.67, "magnetic_order": "antiferromagnetic", "kind_of_order_is_decided_in_this_method": true, "net_moment_μB_per_formula_unit": 0.0, "dimensions_of_bonding": 3, "is_polar": false, "nearest_neighbours_Å": {"P–O": 1.51, "Rh–O": 1.92, "Sr–O": 2.58}, "neighbours": {"Sr": "10 O (2 at 2.58, 4 at 2.60 and 4 at 3.10 Å)", "Rh": "6 O (2 at 1.92 and 4 at 2.00 Å) [RhO₆ octahedron, angles 83 to 97°]", "P": "4 O (1 at 1.51, 1 at 1.55 and 2 at 1.56 Å)", "O1": "1 P at 1.55 Å and 1 Rh at 1.92 Å (P–O–Rh 135°)", "O2": "1 P at 1.51 Å and 3 Sr (1 at 2.58 and 2 at 3.10 Å)", "O3": "1 P at 1.56 Å, 1 Rh at 2.00 Å (P–O–Rh 131°) and 1 Sr at 2.60 Å"}, "shortest_distances_of_other_pairs_Å": {"Sr–Rh": 3.72}, "lowest_mixture_of_other_formulas": [{"formula": "SrP2O6", "space_group": "P2_1/c", "share_of_atoms": 0.75, "formation_energy_eV_per_atom": -2.736, "structure_is_from": "the Materials Project"}, {"formula": "RhO2", "space_group": "P4_2/mnm", "share_of_atoms": 0.25, "formation_energy_eV_per_atom": -0.956, "structure_is_from": "the Materials Project"}], "energy_above_that_mixture_meV_per_atom": 28}, "notes_on_the_results": {"notes": ["Through its 10 O, Sr shares edges with 6 Sr, 2 Rh and 4 P, and corners with 2 P. Through its 6 O, Rh shares edges with 2 Sr, and corners with 6 P. Through its 4 O, P shares edges with 2 Sr, and corners with 1 Sr and 3 Rh.", "Without a U, the gap in r²SCAN of a compound with moments on an open d shell can be several times too narrow."]}, "run_times": {"relaxation_and_ground_state": ["The learned potential PET-MAD, first guess at the structure, which DFT may not use (12 atoms): 11 s on 4 vCPUs (AMD EPYC).", "r²SCAN single point, 2 runs (12 atoms): 11 s (192 k-points, light settings) and 13 s (64 k-points, spin-polarised) on 4 vCPUs (AMD EPYC).", "r²SCAN single point, 13 runs (spin-polarised): from 8 s (12 atoms, 192 k-points, light settings) to 26 s (24 atoms, 128 k-points) on 16 vCPUs (AMD EPYC), summing to 3.3 min.", "r²SCAN relaxation, 4 runs (spin-polarised): from 23 s (12 atoms, 256 k-points, 7 steps) to 48 s (24 atoms, 128 k-points, 6 steps) on 16 vCPUs (AMD EPYC), summing to 2.3 min.", "r²SCAN single point with band energies, 2 runs (24 atoms, 128 k-points, spin-polarised): 22 s (bands at 38 k-points) and 40 s (bands at 122 k-points) on 16 vCPUs (AMD EPYC).", "Together these used 1.8 vCPU-hours."]}}